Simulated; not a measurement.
{"material": "amorphous SiO₂/largely crystalline HfO₂ with an oxide layer of 75% B and 25% Lu", "family": "dipole layers between amorphous silica and largely crystalline hafnia", "design": {"dopant": "Lu", "codopant": "B", "share": 75}, "added_cations_1e14_per_cm2": {"B": 5.44, "Lu": 1.81}, "method": "Learned potentials made this structure. NEP89 quenched the two films, and PET-MAD relaxed them, and then, with every mass set to 25 u, melted the middle of the stack at 5000 K, held it at 3200 K for 4.5 ps, cooled it to 1400 K in 9 ps and then to 100 K, and relaxed it. r²SCAN at 500 eV (PAW, Γ point, dipole correction) then relaxed it for up to 12 steps, towards 0.12 eV/Å. Atoms tagged 0 stayed where the potentials put them, and those tagged 2 moved as one body. The undoped stacks' and crystalline oxides' values were calculated beforehand in the DFT code, with the same PAW files. A threshold shift is the vacuum step of a blank, which is the same stack with a layer of HfO₂, less this stack's.", "check_against_measurements": "This method missed its check: for six elements, differences between mean shifts were 0.32 V off, where 0.25 was allowed and predicting no change gives 0.44. That supports a large change's direction, and not its size. The other quantities are unchecked. No measured shift was compared for B. No measured shift was compared for Lu.", "limits": "There is no silicon channel, gate metal or fixed charge, and the layer was put at the interface by hand. The potentials have no explicit long-range electrostatics. PET-MAD's energies favour large dipoles more than r²SCAN's do, so it probably exaggerates differences between layers. The slab's free faces can set its gap. The melt's height is fixed by an assumed volume for each oxide, which the added thickness mostly repeats.", "note": "This is one small glass. Its step scatters from glass to glass by 0.6 to 1.2 V, depending on the layer, so only the mean of many is a prediction. A state's shares are as the DFT code divides it among the atoms, and another division would give other shares.", "zero_of_the_shifts": "The blank only adds HfO₂ to HfO₂, which should shift nothing, yet its vacuum step lies 0.26 ± 0.05 V from that of the stack with no layer, for an unknown cause. So the zero of these shifts is unsure by about that much, and those from the blank were mostly more negative than the measured ones. This layer's mean shift is negative from the blank and positive from the stack with no layer, so the calculation doesn't show which way it moves a threshold.", "threshold_shift_of_all_cells_V": {"mean": -0.133, "standard_error": 0.079, "cells": 128, "mean_from_the_stack_with_no_layer": 0.132}, "r2SCAN": {"vacuum_step_hafnia_less_silica_eV": 0.487, "slab_gap_eV": 3.39, "highest_filled_state_shares": {"Si": 0.0, "O": 0.93, "Hf": 0.06, "Lu": 0.0, "B": 0.0}, "lowest_empty_state_shares": {"Si": 0.29, "O": 0.66, "Hf": 0.0, "Lu": 0.04, "B": 0.01}, "threshold_shift_V": -2.113, "largest_force_left_eV_per_angstrom": 0.202, "dopants": {"B": {"effective_coordination_number": 2.8, "oxygen_bond_angstrom": 1.346, "share_of_its_oxygens_on_Si": 0.29, "share_of_its_oxygens_on_Hf": 0.43}, "Lu": {"effective_coordination_number": 4.65, "oxygen_bond_angstrom": 2.151, "share_of_its_oxygens_on_Si": 0.6, "share_of_its_oxygens_on_Hf": 0.3}}, "Si_O_Si_bridges": 43, "oxygens_on_one_Si": 10, "O_O_bonds": 0}, "structure_from_the_learned_potentials": {"cell_angstrom": [10.5, 10.5, 29.0], "elements": "Si Si O O Si O O Si O Si Si Si O O O O Si Si O O O O Si O O O O O Si O Si O O O O O Si O Si O Si O O O O O O O O O Si O Si Si Si Si O Si O O O O O Si Si O O O O O O Si O O O O O O Hf O O O O O Hf O O Hf O Hf O O Hf O O O Hf Hf O Hf Hf O O Hf O O O O Hf Hf O Hf Hf Hf O O O O Hf O O O O O O O Hf O Hf Hf O O Hf O O O O Hf Hf Hf O Hf O O Lu B O O B O O O B B O O O O Lu O O B O B", "tags": "10011110111001011101001010100101101010011100011111101000111000010011101011221221211222222111112112122221121222212121111222111111212221212121112211111111111111111111", "positions_angstrom": [[6.264, 4.708, 14.12], [10.06, 7.42, 6.402], [2.42, 7.739, 7.541], [3.428, 8.443, 10.03], [6.272, 1.923, 11.831], [0.696, 3.493, 9.515], [5.536, 4.664, 12.64], [6.4, 3.985, 6.949], [4.314, 9.511, 12.223], [3.078, 5.879, 13.278], [5.254, 8.177, 12.516], [7.18, 6.887, 6.096], [9.618, 8.591, 7.454], [3.091, 5.155, 14.696], [2.889, 2.609, 8.465], [0.493, 9.516, 9.877], [10.394, 4.244, 10.638], [7.842, 3.485, 9.563], [6.654, 5.325, 6.006], [0.581, 5.604, 11.058], [2.307, 5.9, 5.745], [6.117, 7.909, 5.365], [4.423, 3.975, 11.664], [0.992, 3.598, 6.939], [4.368, 4.231, 10.049], [8.722, 7.001, 5.536], [10.018, 7.832, 11.906], [6.251, 1.048, 8.512], [8.091, 9.01, 7.819], [10.233, 5.938, 17.701], [3.432, 8.661, 8.391], [2.499, 0.478, 10.631], [6.758, 0.586, 10.955], [0.709, 1.144, 8.386], [6.865, 3.113, 10.841], [4.889, 4.062, 7.518], [0.327, 6.499, 12.386], [2.571, 5.163, 8.219], [4.986, 8.916, 5.99], [1.707, 9.148, 12.117], [1.565, 0.106, 9.307], [9.62, 10.313, 12.015], [0.806, 8.001, 5.498], [0.138, 6.085, 7.163], [6.625, 2.439, 6.368], [6.407, 8.119, 11.417], [6.239, 3.206, 14.709], [6.324, 8.633, 13.775], [8.893, 4.518, 10.186], [9.98, 5.636, 13.423], [3.031, 9.533, 11.258], [2.778, 10.134, 8.384], [0.214, 9.282, 11.49], [1.266, 2.675, 8.274], [3.678, 4.028, 8.585], [6.469, 0.862, 6.888], [3.042, 4.636, 12.186], [7.115, 1.859, 14.853], [8.687, 2.121, 14.888], [7.447, 4.266, 8.148], [7.717, 10.283, 6.832], [4.834, 8.659, 7.597], [3.55, 8.438, 5.304], [7.476, 0.699, 9.485], [1.484, 5.181, 6.993], [7.299, 7.582, 7.582], [1.142, 2.247, 13.799], [8.039, 9.688, 9.306], [8.477, 1.971, 9.3], [5.354, 0.035, 5.963], [6.689, 8.241, 16.08], [2.321, 7.546, 5.926], [9.071, 5.763, 15.601], [4.971, 4.443, 19.944], [3.55, 4.43, 23.645], [5.995, 7.924, 23.693], [10.143, 1.015, 19.995], [6.315, 6.173, 21.881], [7.432, 0.925, 22.161], [4.282, 6.966, 12.951], [3.594, 6.169, 21.685], [2.56, 5.675, 17.892], [2.963, 7.981, 19.904], [8.848, 9.672, 21.684], [7.432, 4.424, 22.167], [8.802, 7.925, 23.642], [3.548, 0.925, 23.636], [2.183, 7.922, 22.162], [5.99, 0.92, 23.686], [1.057, 4.345, 18.317], [7.615, 0.934, 19.966], [10.168, 4.383, 19.766], [9.289, 9.543, 19.583], [0.495, 4.42, 16.163], [8.796, 0.927, 23.637], [0.187, 9.757, 18.242], [4.022, 5.564, 16.39], [10.096, 6.172, 23.27], [10.187, 7.768, 19.883], [2.183, 4.424, 22.167], [4.848, 9.67, 23.264], [6.314, 2.675, 21.878], [1.068, 9.673, 21.883], [6.37, 4.528, 18.458], [4.905, 1.237, 19.133], [5.994, 4.42, 23.696], [7.361, 2.724, 18.115], [8.842, 2.678, 21.684], [4.845, 6.171, 23.272], [2.18, 0.924, 22.165], [3.593, 2.68, 21.686], [9.106, 6.196, 19.571], [7.435, 7.922, 22.166], [3.764, 2.835, 19.457], [1.064, 6.172, 21.876], [1.198, 0.791, 16.349], [1.742, 6.752, 13.069], [7.612, 7.854, 19.978], [8.895, 2.639, 19.576], [8.8, 4.43, 23.642], [3.596, 9.67, 21.68], [1.063, 2.673, 21.875], [2.477, 0.942, 20.052], [5.403, 9.365, 18.551], [4.708, 3.873, 17.481], [2.367, 4.461, 20.056], [1.026, 0.977, 18.522], [10.319, 3.13, 11.864], [10.095, 9.672, 23.272], [3.633, 6.098, 19.562], [0.745, 7.92, 23.692], [0.739, 0.924, 23.694], [4.845, 2.673, 23.271], [3.611, 7.484, 16.134], [0.743, 4.42, 23.693], [7.668, 4.397, 20.08], [3.552, 7.923, 23.635], [3.71, 9.827, 19.466], [10.094, 2.673, 23.269], [6.734, 7.91, 18.053], [6.594, 0.934, 16.054], [6.61, 0.724, 18.118], [6.319, 9.671, 21.873], [8.842, 6.175, 21.684], [0.026, 2.384, 15.705], [3.577, 8.711, 15.652], [5.154, 6.459, 18.233], [2.279, 2.721, 18.111], [5.923, 8.741, 15.137], [6.863, 1.25, 13.228], [7.928, 9.648, 18.037], [10.213, 2.542, 17.907], [10.098, 5.432, 16.447], [0.524, 2.659, 12.817], [4.711, 9.362, 15.244], [2.74, 10.237, 17.736], [5.704, 5.652, 15.264], [2.408, 9.436, 15.498], [7.683, 9.564, 12.3], [7.669, 6.064, 18.052], [4.718, 2.358, 11.913], [8.919, 5.525, 14.271], [7.762, 5.158, 13.698], [2.112, 10.293, 16.481]]}, "structure_after_r2SCAN": {"cell_angstrom": [10.5, 10.5, 29.0], "elements": "Si Si O O Si O O Si O Si Si Si O O O O Si Si O O O O Si O O O O O Si O Si O O O O O Si O Si O Si O O O O O O O O O Si O Si Si Si Si O Si O O O O O Si Si O O O O O O Si O O O O O O Hf O O O O O Hf O O Hf O Hf O O Hf O O O Hf Hf O Hf Hf O O Hf O O O O Hf Hf O Hf Hf Hf O O O O Hf O O O O O O O Hf O Hf Hf O O Hf O O O O Hf Hf Hf O Hf O O Lu B O O B O O O B B O O O O Lu O O B O B", "tags": "10011110111001011101001010100101101010011100011111101000111000010011101011221221211222222111112112122221121222212121111222111111212221212121112211111111111111111111", "positions_angstrom": [[6.305, 5.161, 14.063], [10.06, 7.42, 6.402], [2.42, 7.739, 7.541], [3.431, 8.469, 10.034], [6.348, 2.128, 11.878], [0.73, 3.465, 9.54], [5.631, 4.968, 12.553], [6.4, 3.985, 6.949], [4.264, 9.693, 12.205], [3.129, 6.039, 13.34], [5.216, 8.423, 12.648], [7.18, 6.887, 6.096], [9.618, 8.591, 7.454], [3.193, 5.314, 14.754], [2.889, 2.609, 8.465], [0.466, 9.506, 9.868], [10.415, 4.212, 10.655], [7.889, 3.538, 9.556], [6.654, 5.325, 6.006], [0.688, 5.484, 11.166], [2.307, 5.9, 5.745], [6.117, 7.909, 5.365], [4.495, 4.181, 11.681], [0.992, 3.598, 6.939], [4.359, 4.287, 10.043], [8.722, 7.001, 5.536], [10.084, 7.728, 11.836], [6.251, 1.048, 8.512], [8.091, 9.01, 7.819], [10.225, 6.603, 17.704], [3.432, 8.661, 8.391], [2.453, 0.512, 10.605], [6.792, 0.742, 11.032], [0.709, 1.144, 8.386], [6.936, 3.275, 10.858], [4.889, 4.062, 7.518], [0.385, 6.453, 12.43], [2.571, 5.163, 8.219], [4.986, 8.916, 5.99], [1.69, 9.168, 12.097], [1.54, 0.094, 9.298], [9.612, 10.228, 12.065], [0.806, 8.001, 5.498], [0.138, 6.085, 7.163], [6.625, 2.439, 6.368], [6.488, 8.378, 11.676], [6.376, 3.655, 14.632], [6.055, 9.039, 13.958], [8.977, 4.583, 10.09], [10.042, 5.6, 13.494], [2.998, 9.583, 11.242], [2.778, 10.134, 8.384], [0.189, 9.21, 11.478], [1.266, 2.675, 8.274], [3.678, 4.028, 8.585], [6.469, 0.862, 6.888], [3.128, 4.814, 12.232], [7.251, 2.335, 14.881], [8.82, 2.632, 14.852], [7.447, 4.266, 8.148], [7.717, 10.283, 6.832], [4.834, 8.659, 7.597], [3.55, 8.438, 5.304], [7.457, 0.723, 9.527], [1.484, 5.181, 6.993], [7.299, 7.582, 7.582], [1.164, 2.7, 13.831], [8.004, 9.715, 9.294], [8.461, 1.998, 9.315], [5.354, 0.035, 5.963], [6.671, 8.876, 16.186], [2.321, 7.546, 5.926], [9.09, 6.309, 15.575], [4.982, 5.155, 19.999], [3.562, 5.14, 23.706], [6.008, 8.634, 23.754], [10.172, 1.734, 20.064], [6.327, 6.883, 21.942], [7.444, 1.635, 22.222], [4.27, 7.166, 12.947], [3.607, 6.879, 21.746], [2.606, 6.351, 17.901], [2.995, 8.676, 19.956], [8.861, 10.382, 21.745], [7.445, 5.134, 22.228], [8.815, 8.635, 23.703], [3.561, 1.635, 23.697], [2.196, 8.632, 22.224], [6.003, 1.63, 23.747], [1.084, 5.051, 18.372], [7.642, 1.62, 20.014], [10.188, 5.085, 19.818], [9.294, 10.25, 19.648], [0.574, 5.094, 16.195], [8.809, 1.637, 23.698], [0.172, 10.476, 18.285], [4.036, 6.058, 16.388], [10.109, 6.882, 23.331], [10.195, 8.469, 19.902], [2.196, 5.134, 22.228], [4.861, 10.38, 23.325], [6.326, 3.385, 21.94], [1.081, 10.383, 21.944], [6.399, 5.211, 18.53], [4.917, 1.928, 19.203], [6.006, 5.13, 23.757], [7.379, 3.404, 18.175], [8.855, 3.388, 21.746], [4.858, 6.881, 23.333], [2.193, 1.634, 22.226], [3.606, 3.39, 21.747], [9.124, 6.891, 19.636], [7.448, 8.632, 22.227], [3.781, 3.53, 19.516], [1.077, 6.882, 21.936], [1.263, 1.44, 16.402], [1.75, 6.835, 13.136], [7.627, 8.544, 20.053], [8.923, 3.345, 19.637], [8.813, 5.14, 23.703], [3.609, 10.38, 21.741], [1.076, 3.383, 21.936], [2.494, 1.652, 20.11], [5.42, 10.042, 18.661], [4.738, 4.477, 17.573], [2.377, 5.182, 20.091], [1.045, 1.673, 18.595], [10.189, 3.057, 11.83], [10.108, 10.382, 23.333], [3.647, 6.799, 19.596], [0.758, 8.63, 23.753], [0.752, 1.634, 23.755], [4.858, 3.383, 23.332], [3.521, 7.874, 15.731], [0.756, 5.13, 23.754], [7.681, 5.092, 20.133], [3.565, 8.633, 23.696], [3.732, 10.53, 19.559], [10.107, 3.383, 23.33], [6.737, 8.586, 18.162], [6.715, 1.488, 16.116], [6.63, 1.397, 18.213], [6.332, 10.381, 21.934], [8.855, 6.885, 21.745], [0.116, 3.043, 15.777], [3.444, 9.204, 15.676], [5.145, 7.131, 18.213], [2.286, 3.418, 18.167], [5.767, 9.287, 15.326], [6.989, 1.566, 13.295], [7.932, 10.314, 18.111], [10.223, 3.239, 17.947], [10.13, 6.067, 16.461], [0.424, 2.833, 12.858], [4.598, 9.96, 15.571], [2.749, 10.875, 17.824], [5.717, 6.076, 15.221], [2.258, 9.898, 15.686], [7.644, 9.851, 12.608], [7.683, 6.749, 18.122], [4.807, 2.575, 11.99], [8.949, 5.888, 14.287], [7.766, 5.739, 13.663], [2.089, 10.876, 16.595]]}, "run_times": ["melt and quench of 2 cells with the learned potential PET-MAD, 64 runs (164 atoms): 1,990 to 3,538 s each on 4 vCPUs (AMD EPYC, Intel Xeon).", "r²SCAN relaxation, 128 runs (164 atoms): 103 to 1,039 s each on 16 vCPUs (AMD EPYC, Intel Xeon).", "HSE06 single point, 4 runs (164 atoms): 439 to 869 s each on 16 vCPUs (AMD EPYC, Intel Xeon)."]}